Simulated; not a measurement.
{"formula": "Na2TlPaTe4", "space_group": "P2/m", "property": "effective masses", "method": {"name": "r²SCAN+rVV10 without spin–orbit coupling or phonons, as the bare bands' conductivity masses, averaged over each edge's carriers at 300 K", "program": "The DFT code and BoltzTraP2 26.3.1"}, "notes": ["A carrier's mass is the harmonic mean over directions.", "The distance to the next band is the least at one k-point, among the states within 0.1 eV of the edge.", "Values are capped at 50 mₑ. A heavier mass is only rough, and the interpolation's noise can make it far too light.", "In reality an actinide's 5f bands are much changed by spin–orbit coupling and by correlation, which are left out, so the figures for any edge that is made of them are only a rough guide.", "Coordinates of k are in the reciprocal axes of the conventional cell.", "The remaining notes are on the crystal's structure and ground state.", "Few compounds of Pa have been made, so a missing competing phase is likelier than usual.", "The ground state's two gaps alone don't show whether spin–orbit coupling has inverted the bands.", "With spin–orbit coupling a gap in r²SCAN+rVV10 is usually too narrow, unless the bands are inverted, so it needn't be nearer the real one than the gap without."], "caution": "Some of these results are doubtful; see the notes after them.", "values": {"electron_mass_mₑ": 11, "electron_masses_by_direction_mₑ": {"along b": 4.5, "at 2° from [101]": 22, "at 7° from [10−1]": "over 50"}, "electron_density_of_states_mass_mₑ": 10, "effective_density_of_conduction_states_at_300_K_per_cm3": 8.5e+20, "conduction_bottom_at": "zone-boundary point k = (0.5, 0.5, −0.5)", "distance_to_the_next_conduction_band_eV": 0.03, "hole_mass_mₑ": 0.81, "hole_masses_by_direction_mₑ": {"normal to the ab plane": 0.39, "along b": 1.3, "along a": 2.6}, "hole_density_of_states_mass_mₑ": 1.1, "effective_density_of_valence_states_at_300_K_per_cm3": 2.9e+19, "valence_top_at": "zone-boundary point k = (0, 0, 0.5)", "distance_to_the_next_valence_band_eV": 0.67}, "structure": {"cell": {"a": 7.548, "b": 4.518, "c": 8.213, "beta": 108.95}, "sites": [["Na", "1a", 0, 0, 0], ["Na", "1f", 0, 0.5, 0.5], ["Tl", "1e", 0.5, 0.5, 0], ["Pa", "1g", 0.5, 0, 0.5], ["Te", "2m", 0.2623, 0, 0.7195], ["Te", "2n", 0.2665, 0.5, 0.276]], "relaxed_in": "r²SCAN+rVV10", "starting_structure": "a calculated one from the Alexandria database"}, "ground_state": {"method": "r²SCAN+rVV10", "program": "dft", "energy_above_hull_meV_per_atom": 33, "magnetic_order": "none"}, "notes_on_the_results": {"notes": ["Electrons, whose edge lies at the zone-boundary point k = (0.5, 0.5, −0.5): 4.52 mₑ along b, 22.5 at 2° from [101] and 88 at 7° from [10−1], with a harmonic mean of 10.8. Their density-of-states mass, with all bands and valleys, is 10.5 mₑ. At the edge's own wavevector, the next band lies 0.08 eV higher. Among the states within 0.1 eV of the edge, that vertical distance falls to about 0.03 eV.", "HSE06 puts the conduction bottom near k = (0.49, 0.37, −0.49), so the electrons' masses may differ from these.", "The gap of these bands, 0.36 eV, is well under HSE06's with spin–orbit coupling, 0.78, so their edges may be other states than the real ones, or have other shapes.", "The remaining notes are on the crystal's structure and ground state.", "In r²SCAN+rVV10, a gap as narrow as this crystal's is often half the real one, or less."], "on_the_method": {"known_error": "We have no test on bands as narrow as its electrons', whose masses depend strongly on the functional, and whose real carriers often hop as small polarons."}}, "run_times": {"this_property": ["r²SCAN+rVV10 single point with band energies, 6 runs (8 atoms, 96 k-points): from 8 s (bands at 115 k-points) to 37 s (bands at 257 k-points) on 16 vCPUs (Intel Xeon), summing to 1.7 min.", "BoltzTraP2, band interpolation and Boltzmann transport (8 atoms, 5 bands, 685 irreducible k-points): 27 s on 4 vCPUs (Intel Xeon).", "Together these used 29 vCPU-minutes."]}}